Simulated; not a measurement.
{"formula": "HfO2", "space_group": "P2_1/c", "property": "a dopant's or impurity's charge states, levels and formation energy", "of": {"defect": "Be on Hf's site"}, "series": ["Guests on Hf's site in HfO2 (P2_1/c)", "Be on Hf's site in different crystals"], "results": {"r²SCAN": {"method": {"name": "r²SCAN supercell at one k-point, searched from several starting structures in PBEsol, with more supplied afterwards, corrected for its size, and set against HSE06's band edges, with the energies of the states that are stable or nearly so from a larger supercell of 144 atoms", "program": "VASP 6.6.1 for the supercells and the alignment of the band edges, and our DFT code for the host's permittivities, gap in HSE06 and competing phases, with our own scripts for the search, the relaxations and the size correction", "known_error": "As it's run here, against 16 measured levels of s and p elements on a site (12 in Si or Ge), this method was 0.09 eV off on average, or 7% of the gap (34% at worst), where guessing mid-gap is 31% off. That passed our mark. It gave no value for 2 more. The tests of the method as it's run here weren't blind: the calculation, and our rules for which values count, were refined after results on those cases had been seen, though nothing was fitted to them. Localised holes have come out as much as 0.8 eV too deep, which for Zn in Ga₂O₃ was 108% of the measured depth. Formation energies were checked only for 8 interstitial 3d metals in Si, and were 0.43 eV (16%) from measured ones on average, and mostly too low.", "formation_energies": "They are VASP's, all lowered by 0.12 eV, which is our DFT code's difference from it on single points at a charge of −2, each with its own elements. That is because VASP's PAW files here are lighter. At a charge of +1 the shifted energy still lies about 0.21 eV above our DFT code's."}, "values": {"host_band_gap_in_HSE06_eV": 5.68, "stable_charges": null, "transition_levels": [{"charges": "+2/+1", "above_valence_band_eV": 0.62, "below_conduction_band_eV": 5.07}, {"charges": "+1/0", "above_valence_band_eV": null, "below_conduction_band_eV": null}, {"charges": "0/-1", "above_valence_band_eV": null, "below_conduction_band_eV": null}, {"charges": "-1/-2", "rests_on": "the carrier's orbital in the distorted cell without it, which avoids self-interaction", "above_valence_band_eV": 1.24, "below_conduction_band_eV": 4.44, "kind": "hole localised at the defect"}], "formation_energy_with_fermi_level_at_valence_band_top_eV": {"+2": 2.66, "+1": 3.27, "0": null, "-1": 5.69, "-2": 6.93}, "formation_energy_with_fermi_level_in_mid_gap_eV": 1.25, "growth_for_these_energies": {"favours_the_defect": "most", "chemical_potentials_from_elements_at_0_K_eV": {"Be": -4.85, "Hf": -9.21}, "in_equilibrium_with": ["O₂ gas at 1000 K and 1 bar", "solid BeO from the Materials Project"]}, "unpaired_electrons": {"+2": 0, "+1": 1, "0": 0, "-1": 1, "-2": 0}}, "bader_charges": {"method": "Bader's partition of r²SCAN's density in our DFT code, on VASP's structures and spins, in units of e. They are usually much smaller than formal charges.", "by_the_cell's_charge": {"+2": {"guest": 1.76, "atom_that_it_replaces": 2.73, "nearest_neighbours": [{"element": "O", "count": 4, "mean_charge": -1.15, "in_the_perfect_crystal": -1.36}]}, "+1": {"guest": 1.76, "atom_that_it_replaces": 2.73, "nearest_neighbours": [{"element": "O", "count": 3, "mean_charge": -1.49, "in_the_perfect_crystal": -1.37}]}, "−2": {"guest": 1.76, "atom_that_it_replaces": 2.73, "nearest_neighbours": [{"element": "O", "count": 3, "mean_charge": -1.48, "in_the_perfect_crystal": -1.34}]}}}, "second_code": {"method": "Our DFT code repeated the stable states in r²SCAN as single points on VASP's structures and spins, with its own PAW files and its own energies of the elements. It then searched each for a lower electronic state, with the spin free and the atoms held. The structures, the band edges, any change in a larger supercell and any hydrogen-like estimate are taken from the first calculation, so those aren't checked. For a localised carrier only the closed shell at its structure was repeated, since its energy is taken from that.", "levels_above_valence_band": {"(+2/+1)": {"VASP_eV": 0.62, "dft_eV": 0.6, "difference_as_percent_of_the_gap": -0.3}, "(−1/−2)": {"VASP_eV": 1.24, "dft_eV": 1.24, "difference_as_percent_of_the_gap": -0.1}}, "formation_energy_from_the_elements_in_mid_gap": {"VASP_eV": 5.73, "dft_eV": 5.61, "difference_as_percent": -2.2}, "search_by_charge": {"+2": "It found no state more than 0.05 eV lower.", "+1": "It found no state more than 0.05 eV lower.", "−2": "It found no state more than 0.05 eV lower."}}, "g0w0": {"method": "Our DFT code ran G₀W₀ from r²SCAN, without spin–orbit coupling, on the host's own cell, with a k-mesh of 3×3×3, and on the defect's closed shells, with the supercell's 72 sites and one k-point. A closed shell's quasiparticle gives the level with the atoms held, and our own code corrects that for the cell's size, taking its charge as a point. VASP's energy of the relaxation that follows is added where an electron leaves, and subtracted where one arrives. A level that takes several electrons at once is the mean of its steps. These levels weren't converged in the cell's size or checked against measurements, and a d or f level can depend strongly on the functional from which G₀W₀ starts.", "host's_gap_eV": 6.11, "levels": {"(+2/+1)": {"r²SCAN's_level_as_percent_of_HSE06's_gap": 11, "G₀W₀'s_level_above_its_valence_band_eV": 1.01, "as_percent_of_its_gap": 17, "steps": [{"from_charge": 2, "to_charge": 1, "G₀W₀'s_level_with_the_atoms_held_eV": 4.83, "r²SCAN's_relaxation_energy_eV": 3.82}]}}}}, "HSE06": {"method": {"name": "HSE06 supercell at one k-point, with the atoms relaxed from where r²SCAN left them after a search in PBEsol, and from the structures that were supplied afterwards, and corrected for its size, with r²SCAN's changes of energy in a larger supercell of 144 atoms", "program": "Our DFT code, after the semilocal runs in VASP 6.6.1, with our own scripts for the search, the relaxations and the size correction", "known_error": "As it's run here, against 18 measured levels of s and p elements on a site (13 in Si or Ge), this method was 0.08 eV off on average, or 9% of the gap (36% at worst), and mostly too high, where guessing mid-gap is 32% off. That passed our mark. The tests of the method as it's run here weren't blind: the calculation, and our rules for which values count, were refined after results on those cases had been seen, though nothing was fitted to them. It usually binds a localised hole less deeply than the study in r²SCAN does."}, "values": {"host_band_gap_eV": 5.72, "stable_charges": null, "transition_levels": [{"charges": "+2/+1", "above_valence_band_eV": 0.81, "below_conduction_band_eV": 4.91}, {"charges": "+1/-2", "above_valence_band_eV": null, "below_conduction_band_eV": null}]}}, "DD-RSH-CAM": {"method": {"name": "DD-RSH-CAM supercell at one k-point, with the atoms relaxed from where r²SCAN left them after a search in PBEsol, and from the structures that were supplied afterwards, and corrected for its size, with r²SCAN's changes of energy in a larger supercell of 144 atoms", "program": "Our DFT code, after the semilocal runs in VASP 6.6.1, with our own scripts for the search, the relaxations and the size correction", "known_error": "As it's run here, against 16 measured levels of s and p elements on a site (13 in Si or Ge), this method was 0.10 eV off on average, or 10% of the gap (42% at worst), and mostly too high, where guessing mid-gap is 31% off. That passed our mark. It gave no value for 2 more. The tests of the method as it's run here weren't blind: the calculation, and our rules for which values count, were refined after results on those cases had been seen, though nothing was fitted to them. Localised holes have come out over 1 eV too deep, which for Li in MgO is over 150% of the measured depth."}, "values": {"host_band_gap_eV": 6.84, "stable_charges": null, "transition_levels": [{"charges": "+2/+1", "above_valence_band_eV": 1.54, "below_conduction_band_eV": 5.31}, {"charges": "+1/-2", "above_valence_band_eV": null, "below_conduction_band_eV": null}]}}}, "formation_energy_from_the_elements_in_mid_gap": {"about": "The guest comes from its element at 0 K, and any atom that it replaces returns to its own, so no compound limits their chemical potentials. The Fermi level is in the middle of HSE06's gap, and each method has its own lowest charge there. The elements have r²SCAN's structures and magnetic orders in each method, but for weak moments and moves worth under 0.05 eV, and any change that r²SCAN found in a larger supercell is added in each. Unless it's noted otherwise, the r²SCAN and rev-vdW-DF2 values are VASP's, shifted by our DFT code's difference from it on single points in r²SCAN. The HSE06 value comes from the same code and supercells as its levels, with no dispersion forces. The rev-vdW-DF2 value comes from single points in VASP on r²SCAN's structures and spins, at each charge within 0.5 eV of the lowest in r²SCAN. HSE06's and rev-vdW-DF2's formation energies haven't been checked against measurements. HSE06's value rests on elemental Hf, and a hybrid is poorly suited to a metal with partly filled d bands.", "r²SCAN": {"program": "VASP, shifted towards our DFT code", "charge": -2, "energy_eV": 5.61}, "HSE06": {"program": "our DFT code", "charge": -2, "energy_eV": 5.57, "by_charge_with_fermi_level_at_valence_band_top_eV": {"−2": 11.3}}, "rev-vdW-DF2": {"program": "VASP, shifted towards our DFT code", "charge": -2, "energy_eV": 5.2}, "agreement": {"on_the_sign": "they agree", "spread_eV": 0.41, "spread_as_percent_of_the_mean_size": 8}}, "explaining_quantities": {"about": "These are for the first supercell, and the charges that came out stable, except those whose energy is only an estimate. Each functional relaxes from the last one's structure, and stops once it's predicted to gain under 8 meV more (16 in r²SCAN, after its first step), so distances may be a few hundredths of an Å off its own minimum, or still the last one's. One k-point can split bonds that should be equal, by as much as 6% for a soft centre in a narrow gap, and so a splitting of that size doesn't show a real distortion. A guest's move off its site may be false too. Orbitals are Kohn–Sham ones at the supercell's one k-point, which misses the band edges, and count from that functional's own valence-band top with no correction for the cell's charge, so they aren't transition levels. The nearest atoms needn't all be bonded.", "host_band_edges_on_r²SCAN's_structure_with_the_mean_potentials_aligned": {"r²SCAN": {"valence_band_top_eV": 0.0, "conduction_band_bottom_eV": 4.55}, "HSE06": {"valence_band_top_eV": -0.7, "conduction_band_bottom_eV": 4.98}}, "host_static_permittivity_in_r²SCAN_principal_values": [14.6, 18.2, 20.1], "r²SCAN": {"moments_and_shares": "within VASP's atomic spheres", "nearest_atoms_of_the_replaced_atom_Å": {"O": [2.04, 2.05, 2.13, 2.14, 2.16, 2.24, 2.25]}, "by_charge": {"+2": {"is_settled": false, "nearest_atoms_Å": {"O": [1.57, 1.61, 1.68, 1.8, 2.64, 2.73], "Hf": [2.8]}, "guest_off_its_site_Å": 1.09, "largest_move_of_a_host_atom_Å": 1.94, "the_cell's_moment_μB": 0, "highest_filled_orbital": {"eV": -0.07, "percent_on_the_guest": 0}, "lowest_empty_orbital": {"eV": 3.26, "percent_on_the_guest": 1}}, "+1": {"is_settled": false, "nearest_atoms_Å": {"O": [1.54, 1.58, 1.61, 2.78, 2.88, 3.0], "Hf": [2.76]}, "guest_off_its_site_Å": 1.22, "largest_move_of_a_host_atom_Å": 1.02, "the_cell's_moment_μB": 1, "moment_on_the_guest_μB": 0.0, "highest_filled_orbital": {"eV": -0.05, "percent_on_the_guest": 0}, "lowest_empty_orbital": {"eV": 1.3, "percent_on_the_guest": 0}}, "-1": {"is_settled": false, "nearest_atoms_Å": {"O": [1.53, 1.55, 1.59, 2.8, 2.95], "Hf": [2.59, 3.06]}, "guest_off_its_site_Å": 1.08, "largest_move_of_a_host_atom_Å": 0.24, "percent_of_the_trapped_carrier_on_the_guest": 0}, "-2": {"is_settled": false, "no_atom_moved_in_this_functional": true, "nearest_atoms_Å": {"O": [1.54, 1.55, 1.6, 2.82, 2.97], "Hf": [2.6, 3.08]}, "guest_off_its_site_Å": 1.04, "largest_move_of_a_host_atom_Å": 0.23, "the_cell's_moment_μB": 0, "highest_filled_orbital": {"eV": 0.0, "percent_on_the_guest": 0}, "lowest_empty_orbital": {"eV": 4.86, "percent_on_the_guest": 0}}}}, "HSE06": {"moments_and_shares": "Hirshfeld's and Voronoi's, in our DFT code", "nearest_atoms_of_the_replaced_atom_Å": {"O": [2.04, 2.05, 2.13, 2.14, 2.16, 2.24, 2.25]}, "by_charge": {"+2": {"is_settled": false, "nearest_atoms_Å": {"O": [1.56, 1.6, 1.66, 1.8, 2.61, 2.69], "Hf": [2.79]}, "guest_off_its_site_Å": 1.09, "largest_move_of_a_host_atom_Å": 1.96, "the_cell's_moment_μB": 0, "highest_filled_orbital": {"eV": -0.06, "percent_on_the_guest": 0}, "lowest_empty_orbital": {"eV": 5.35, "percent_on_the_guest": 1}}, "+1": {"is_settled": false, "nearest_atoms_Å": {"O": [1.54, 1.57, 1.6, 2.77, 2.87, 2.98]}, "guest_off_its_site_Å": 1.22, "largest_move_of_a_host_atom_Å": 1.02, "the_cell's_moment_μB": 1, "moment_on_the_guest_μB": 0.0, "highest_filled_orbital": {"eV": -0.04, "percent_on_the_guest": 0}, "lowest_empty_orbital": {"eV": 2.84, "percent_on_the_guest": 0}}, "-2": {"is_settled": false, "nearest_atoms_Å": {"O": [1.54, 1.55, 1.59, 2.83, 2.96, 3.08], "Hf": [2.6]}, "guest_off_its_site_Å": 1.04, "largest_move_of_a_host_atom_Å": 0.23, "the_cell's_moment_μB": 0, "highest_filled_orbital": {"eV": -0.01, "percent_on_the_guest": 0}, "lowest_empty_orbital": {"eV": 6.04, "percent_on_the_guest": 0}}}}, "DD-RSH-CAM": {"moments_and_shares": "Hirshfeld's and Voronoi's, in our DFT code", "nearest_atoms_of_the_replaced_atom_Å": {"O": [2.05, 2.05, 2.13, 2.14, 2.15, 2.24, 2.25]}, "by_charge": {"+2": {"is_settled": false, "nearest_atoms_Å": {"O": [1.55, 1.6, 1.66, 1.8, 2.61, 2.69], "Hf": [2.78]}, "guest_off_its_site_Å": 1.11, "largest_move_of_a_host_atom_Å": 2.0, "the_cell's_moment_μB": 0, "highest_filled_orbital": {"eV": -0.08, "percent_on_the_guest": 0}, "lowest_empty_orbital": {"eV": 6.63, "percent_on_the_guest": 1}}, "+1": {"is_settled": false, "nearest_atoms_Å": {"O": [1.53, 1.57, 1.6, 2.78, 2.89, 2.99]}, "guest_off_its_site_Å": 1.23, "largest_move_of_a_host_atom_Å": 1.05, "the_cell's_moment_μB": 1, "moment_on_the_guest_μB": 0.0, "highest_filled_orbital": {"eV": -0.05, "percent_on_the_guest": 0}, "lowest_empty_orbital": {"eV": 4.41, "percent_on_the_guest": 0}}, "-2": {"is_settled": false, "nearest_atoms_Å": {"O": [1.54, 1.54, 1.58, 2.83, 2.96], "Hf": [2.59, 3.08]}, "guest_off_its_site_Å": 1.04, "largest_move_of_a_host_atom_Å": 0.24, "the_cell's_moment_μB": 0, "highest_filled_orbital": {"eV": -0.03, "percent_on_the_guest": 0}, "lowest_empty_orbital": {"eV": 7.15, "percent_on_the_guest": 0}}}}}, "structure": {"host": {"relaxed_in": "r²SCAN", "relaxed_by": "our DFT code", "cell": {"a": 5.113, "b": 5.182, "c": 5.295, "beta": 99.47}, "sites": [["Hf", "4e", 0.2237, 0.0419, 0.2917], ["O", "4e", 0.052, 0.7423, 0.5215], ["O", "4e", 0.4299, 0.1661, 0.6561]], "starting_structure": "a measured one from the Crystallography Open Database"}, "defect_in_r²SCAN": {"supercell_vectors_Å": [[5.978, -5.182, -5.23], [5.978, 5.182, -5.23], [3.385, 0.0, 10.441]], "the_16_nearest_atoms_from_the_guest_by_charge_Å": {"+2, not settled": [["O", 1.54, -0.13, 0.27], ["O", -0.67, -0.44, -1.4], ["O", -1.11, -0.56, 1.13], ["O", -0.12, 1.75, 0.42], ["O", 0.72, 1.97, 1.6], ["O", -1.48, 2.11, 0.91], ["Hf", -2.28, -1.55, -0.52], ["O", 1.14, -2.67, -0.84], ["O", -1.17, 2.28, -1.86], ["O", 1.18, -0.78, 2.86], ["Hf", 2.43, 0.59, 2.05], ["Hf", 2.8, -1.54, -0.53], ["Hf", -0.45, -2.0, 2.52], ["O", 2.1, -0.86, -2.4], ["Hf", 0.39, -1.94, -2.7], ["O", -3.49, -0.1, 0.3]], "+1, not settled": [["O", 1.51, 0.06, 0.31], ["O", -0.7, -0.32, -1.37], ["O", -1.09, -0.35, 1.13], ["Hf", -2.34, -1.39, -0.47], ["O", 1.06, -2.46, -0.75], ["O", 0.9, 2.31, 1.46], ["O", 0.92, 2.84, 0.25], ["Hf", 2.77, -1.4, -0.46], ["O", 1.14, -0.59, 2.9], ["Hf", -0.52, -1.82, 2.57], ["O", -1.19, 2.37, -1.78], ["O", 2.05, -0.74, -2.35], ["O", -1.81, 2.42, 1.13], ["Hf", 0.33, -1.82, -2.65], ["Hf", 2.44, 0.74, 2.1], ["O", -1.68, -2.85, 0.94]], "-1, not settled": [["O", 0.22, 1.15, -0.98], ["O", 0.81, -1.32, -0.02], ["O", -0.15, 0.37, 1.54], ["Hf", 1.51, -0.81, 1.94], ["O", 2.59, 0.79, 0.7], ["O", -2.7, 0.84, 0.84], ["Hf", 1.93, 2.26, -0.72], ["O", -2.2, 0.79, -2.05], ["O", -2.19, -2.05, 1.0], ["O", -1.82, -1.92, -1.79], ["Hf", -1.43, 1.76, 2.31], ["Hf", -0.54, 1.77, -2.85], ["O", 0.31, -2.29, 2.62], ["Hf", 1.88, -2.92, -0.7], ["O", 3.0, 0.67, -1.92], ["O", 1.14, -2.31, -2.59]], "-2, not settled": [["O", 0.23, 1.17, -0.97], ["O", 0.86, -1.29, 0.0], ["O", -0.14, 0.39, 1.54], ["Hf", 1.53, -0.77, 1.95], ["O", 2.61, 0.82, 0.71], ["O", -2.7, 0.89, 0.87], ["Hf", 1.93, 2.3, -0.7], ["O", -1.69, -1.89, -1.79], ["O", -2.22, 0.84, -2.03], ["O", -2.18, -1.99, 1.03], ["Hf", -1.42, 1.79, 2.33], ["Hf", -0.54, 1.79, -2.83], ["O", 0.32, -2.24, 2.64], ["Hf", 1.91, -2.89, -0.69], ["O", 3.02, 0.71, -1.91], ["O", 1.2, -2.28, -2.59]]}}}, "notes": {"on all the methods": ["Charges from +2 to −2 were calculated, in a supercell of 72 atoms whose images lie 9.5 Å apart. There, at one mean-value k-point, away from Γ, VASP relaxed 129 defect structures with PBEsol, and then, with r²SCAN, the best at each charge that the defect held. A relaxation stops, often at its first step in the second functional, once it is predicted to gain under 4 meV more in the first or 8 meV in the second (16 after its first step), and that gain is counted. One that runs out of steps may have up to 50 meV left. The size correction (after Kumagai and Oba) uses a static permittivity of 15 to 20 by axis. Of the structures in PBEsol, 60 began from random distortions, at charges of +2, +1, 0, −1 and −2, and 37 of these came to no usable end. Where PBEsol left other forms near the best there, the lowest few were relaxed in r²SCAN too. Last, ten in PBEsol began from the best structure of a nearby charge, which led to a lower state at a charge of +2. That stage, with its finds carried to nearby charges, lowered the first supercell's own state by 0.24 eV at +2. Since the first supercell's size can decide between close structures, one more of them, at a charge of +1, was relaxed in r²SCAN in a larger one too. No clearly lower state came of that. After all that, one more structure was supplied, since other runs of ours suggested a lower state or a further stable charge. At +1 there was one from a separate search of ours for the same defect, in r²SCAN and HSE06, whose moves of the atoms were copied from a wider supercell. That one was relaxed in r²SCAN in the first supercell and, if it was sound there, in the larger one, which decides. That lowered r²SCAN's own state by 0.38 eV at +1. No such find was supplied at other charges, whose changes in the larger supercell stay as they were.", "This Be has no valence electron left to give once the defect's charge is −2, so at +2 the further holes are on the host's atoms.", "Only the nearest neighbours are listed, so longer bonds may be left out.", "Every value leaves out spin–orbit coupling, which in r²SCAN hardly changes the host's gap.", "The host was relaxed with its symmetry kept. On a coarser k-mesh that both codes took, VASP's gap with the supercell's PAW files differs from our DFT code's in HSE06 by −0.087 eV (−1.5%), and in DD-RSH-CAM by −0.165 eV (−2.4%). The conduction-band bottom is set by our DFT code's gap, so depths below it from VASP's cells would change by as much against VASP's own.", "DD-RSH-CAM's share of exact exchange comes from the electronic permittivity in r²SCAN, and wasn't made self-consistent. Fitted to the screening in the random-phase approximation on r²SCAN's bands, its inverse range is 1.51 Å⁻¹.", "The search can still miss a lower structure. In 91 settled defects of a random sample, twelve further random starting structures at each charge that they held lowered the least energy at some Fermi level by over 0.1 eV in 11, in r²SCAN's first supercell. The median of those falls was 0.4 eV (17% of the gap), and the largest 1.9 eV. Counting unstable charges too, 27 of 424 states fell by over 0.1 eV. This record's values include no such further random structures.", "At a charge of +2, the search's last stage replaced its earlier state, for a gain of under 0.5 eV. That earlier state could still be the lower in a larger supercell or a hybrid.", "To scale any error here, 0.1 eV is 1.8% of this crystal's gap in HSE06. The tests and other runs of ours that the methods' notes cite mostly used earlier builds of the programs."], "on r²SCAN": ["Aligned by the mean electrostatic potential, HSE06's valence-band top lies 0.70 eV below r²SCAN's, and its conduction-band bottom 0.43 eV above r²SCAN's, whose gap is 4.55 eV with the supercell's settings. Unless it is said below, a deep level stays put while those edges move, so its depth changes by that edge's shift.", "With r²SCAN, VASP also relaxed the states that are stable or nearly so in a larger supercell, of 144 atoms whose images lie 12.4 Å apart, and corrected them likewise. That changed their energies by +0.06 eV at +2, +0.06 eV at +1, +0.08 eV at 0, +0.01 eV at −1 with the hole trapped and +0.04 eV at −2. The results include those changes, while the structures and the relaxation that follows a capture are the first cell's. Any other charge takes the change of the nearest one that was repeated without a trapped carrier. Counting from the valence-band top, the first cell alone gave (+2/+1) at 0.62 eV; (+1/−2) at 1.23 eV. Not all of that is settled.", "At the level (−1/−2) the hole is localised on a pair of O that were 2.46 Å apart. Its energy is taken from the orbital that it empties, in the distorted cell with that orbital filled, since r²SCAN would spread it out, and moves with the valence-band top from r²SCAN to HSE06.", "At a charge of −2, it has 3 O at 1.54 to 1.60 Å, where Hf had 7 O at 2.04 to 2.25 Å (of which 4 O are now 2.97 to 3.13 Å away), and lies 1.0 Å off the site. At a charge of +1, with one unpaired electron and 83% of the atoms' spin on two O, it has 3 O at 1.54 to 1.61 Å, where Hf had 7 O at 2.04 to 2.25 Å (of which 4 O are now 2.88 to 3.22 Å away), and lies 1.2 Å off the site, and one O atom has moved 1.0 Å off its site, and two O have formed a bond of 1.32 Å. At a charge of +2, it has 4 O at 1.57 to 1.80 Å, where Hf had 7 O at 2.04 to 2.25 Å (of which 3 O are now 2.64 to 3.16 Å away), and lies 1.1 Å off the site, and one O atom has moved 1.9 Å towards the defect's site, and two O have formed a bond of 1.47 Å. At a charge of −1 the defect has the localised hole. It is shared by two O, which close from 2.46 to 2.23 Å and hold 56% and 25% of its orbital.", "At a charge of 0 it or the atoms near it can rearrange, but the best such structure that was found misses being stable by 0.47 eV where it comes nearest: it has 4 O at 1.61 to 1.82 Å, where Hf had 7 O at 2.04 to 2.25 Å (of which 3 O are now 2.41 to 3.08 Å away), and lies 0.8 Å off the site, and one O atom has moved 1.2 Å towards the defect's site, and two O have formed a bond of 1.51 Å.", "The following capture's numbers are only for information, and aren't settled, since the energy of one of its two charges isn't. Of that relaxation, 0.32 eV is the correction for the cell's size, mostly for the ions' polarisation beyond it. The motion and its forces are only those within the cell. By the forces that set off that motion, the phonons' mean energy is 107 meV, and so the Huang–Rhys factor is 12. That makes the band 0.87 eV wide at half its height in the cold, and 0.88 eV at 300 K. The two states' parabolas cross 1.5 eV up, which is the classical barrier to capture without light. Any error in HSE06's gap passes into these energies. That isn't among the levels above, since the state at a charge of 0 misses being stable by 0.47 eV where it comes nearest. In that state, it has 4 O at 1.61 to 1.82 Å, where Hf had 7 O at 2.04 to 2.25 Å (of which 3 O are now 2.41 to 3.08 Å away), and lies 0.8 Å off the site, and one O atom has moved 1.2 Å towards the defect's site, and two O have formed a bond of 1.51 Å.", "The closed shell at a charge of 0 came out unstable beside a stable open one, from whose structure it may not have been started. So a lower form or spin of it may have been missed, and its energy and levels aren't settled. By this method a hole also traps itself in the perfect crystal, by 0.40 eV, so no more than the rest of its depth binds it to the defect.", "These numbers aren't settled, and are only for information. The charges that came out stable are +2, +1, −1 and −2. With the Fermi level at the valence-band top, the formation energy came out at 4.95 eV at a charge of 0. Counted from the valence-band top, the runs put the level (+1/−1) at 1.21 eV.", "O₂ is taken as no richer than at 1000 K and 1 bar, and all else is at 0 K. With the Fermi level less than 2.22 eV below the conduction-band bottom its energy is below zero, so it would form until it had pushed the Fermi level back.", "The level (+2/+1) lies inside r²SCAN's own valence band, and would leave the gap if it moved with that edge to HSE06's. HSE06 often makes so wide a gap too narrow, by a few tenths of an eV or, in the widest, by over 2 eV, so levels may lie further from one edge or both than is given, and one just inside the true gap may be missed. The edges' error also passes into the formation energies of charged states, and of those with a shallow or localised carrier.", "At a charge of +2, some of the holes are in a bond between the host's own O atoms. In r²SCAN the lowest such bond that we found in the perfect crystal, calculated likewise, has its own level (+2/0) 0.30 eV above the valence-band top. The perfect crystal wasn't tried with several such bonds, which may attract each other, so a level at which a second one forms may still be the host's.", "The chemical potentials rest on energies at 0 K in r²SCAN, by our DFT code, of the elements, the host and any competing phases, each relaxed within its symmetry and searched for lower magnetic states in small cells. Those phases were picked from lists of known and predicted crystals by earlier calculations and learned potentials' estimates, so one may have been missed. Unmeasured cells that seem to be only the host with a little of the guest weren't counted.", "Between the charges +2 and +1 this Be's Bader charge changes by only 0.01 e, so the carriers that make that difference probably lie mostly on the host's atoms.", "Between the charges +1 and −2 this Be's Bader charge changes by only 0.01 e, so the carriers that make that difference probably lie mostly on the host's atoms."], "on HSE06": ["Our DFT code then relaxed the perfect cell and seven of the defect's structures in HSE06, on the same lattice. The perfect cell's atoms hardly moved. The valence-band top and the gap of 5.72 eV are HSE06's by our DFT code for the crystal's own cell, whose atoms were relaxed likewise, but on a k-mesh and with its symmetry kept. That widened the gap by 0.04 eV.", "The study in r²SCAN has these doubts. The closed shell at a charge of 0 came out unstable beside a stable open one, from whose structure it may not have been started. So a lower form or spin of it may have been missed, and its energy and levels aren't settled. By this method a hole also traps itself in the perfect crystal, by 0.40 eV, so no more than the rest of its depth binds it to the defect. The hybrid started only from what was supplied, and from that study's structures, so a level beside a charge of 0 isn't settled here either.", "At each structure's end our DFT code searched for a lower electronic state, with the net spin free. The atoms were held in that search, so it can miss a state that is lower only once they have moved. For the states that count it found none more than 0.03 eV lower.", "Last, this hybrid relaxed the defect straight from each supplied structure. At +1 that gave the state that counts, whose gain on relaxing is from there.", "With r²SCAN, VASP also relaxed the states that are stable or nearly so in a larger supercell, of 144 atoms whose images lie 12.4 Å apart, and corrected them likewise. That changed their energies by +0.06 eV at +2, +0.06 eV at +1, +0.08 eV at 0, +0.01 eV at −1 and +0.04 eV at −2. HSE06 wasn't run in that cell, and its energies at those charges are given the same changes. Any other charge takes the change of the nearest one that was repeated without a trapped carrier. Where its own hole is spread and not trapped, that state takes the change of the one without it.", "As the Fermi level rises through the gap, the defect's charge seems to go from +2 to +1, then −2. (+2/+1) lies 0.81 eV above the valence-band top and 4.91 eV below the conduction-band bottom. (+1/−2) isn't settled, and came out 1.40 eV above the valence-band top and 4.33 eV below the conduction-band bottom. It takes more than one electron at once (negative U), and there the charge 0 lies 0.45 eV higher and −1 lies 0.44 eV higher.", "Counting from the valence-band top, the study from r²SCAN's energies, in HSE06's gap of 5.68 eV on r²SCAN's structure, has (+2/+1) at 0.62 eV; (+1/−1) at 1.21 eV; (−1/−2) at 1.24 eV. That study's energy at a charge of −1 isn't plain r²SCAN's, whose self-interaction tends to spread a carrier. The trapped hole's energy is taken from its orbital, as calculated in the same structure without that carrier. Not all of that study's levels are settled.", "At a charge of −2, it has 3 O at 1.54 to 1.59 Å, where Hf had 7 O at 2.04 to 2.24 Å (of which 4 O are now 2.96 to 3.11 Å away), and lies 1.0 Å off the site. At a charge of +1, with one unpaired electron and 89% of the atoms' spin on two O, it has 3 O at 1.54 to 1.60 Å, where Hf had 7 O at 2.04 to 2.24 Å (of which 4 O are now 2.87 to 3.22 Å away), and lies 1.2 Å off the site, and one O atom has moved 1.0 Å off its site, and two O have formed a bond of 1.30 Å. At a charge of +2, it has 4 O at 1.56 to 1.80 Å, where Hf had 7 O at 2.04 to 2.24 Å (of which 3 O are now 2.61 to 3.16 Å away), and lies 1.1 Å off the site, and one O atom has moved 2.0 Å towards the defect's site, and two O have formed a bond of 1.41 Å.", "At a charge of 0 it can rearrange, but the best such structure that was found misses being stable by 0.45 eV where it comes nearest: it has 4 O at 1.59 to 1.82 Å, where Hf had 7 O at 2.04 to 2.24 Å (of which 3 O are now 2.38 to 3.07 Å away), and lies 0.8 Å off the site, and one O atom has moved 1.2 Å towards the defect's site, and two O have formed a bond of 1.46 Å.", "The defect's own relaxation in HSE06 gained 0.10 eV at +2, 0.37 eV at +1, 0.05 eV at 0, 0.02 eV at −1 and 0.01 eV at −2. With self-interaction taken out, the study in r²SCAN traps a hole 1.24 eV from the valence-band top, at a charge of −1. Methods can differ by half an eV or more on such a carrier, even on one structure.", "The following capture's numbers are only for information, and aren't settled, since one of its two states isn't counted as stable. At a charge of +1 the defect can capture an electron from the conduction-band bottom, which frees 3.88 eV. The atoms then move, by 4.7 amu^½ Å in mass-weighted distance, and give 1.33 eV to phonons, so the emission peaks at 2.56 eV. Of that relaxation, 0.34 eV is the correction for the cell's size, mostly for the ions' polarisation beyond it. The motion and its forces are only those within the cell. By the forces that set off that motion, the phonons' mean energy is 110 meV, and so the Huang–Rhys factor is 12. That makes the band 0.90 eV wide at half its height in the cold, and 0.91 eV at 300 K. The two states' parabolas cross 1.2 eV up, which is the classical barrier to capture without light. Any error in HSE06's gap passes into these energies. This capture is at the level (+1/0), 1.84 eV above the valence-band top and 3.88 eV below the conduction-band bottom. That isn't among the levels above, since the state at a charge of 0 misses being stable by 0.45 eV where it comes nearest. In that state, it has 4 O at 1.59 to 1.82 Å, where Hf had 7 O at 2.04 to 2.24 Å (of which 3 O are now 2.38 to 3.07 Å away), and lies 0.8 Å off the site, and one O atom has moved 1.2 Å towards the defect's site, and two O have formed a bond of 1.46 Å.", "HSE06 often makes so wide a gap too narrow, by a few tenths of an eV or, in the widest, by over 2 eV, so levels may lie further from one edge or both than is given, and one just inside the true gap may be missed.", "The search can miss holes that are trapped on separate anions, and the hybrid was given a further start for them only where its notes say so, on one choice of atoms. So a state with several holes may lie lower than any here, by some tenths of an eV or more, which would move or add levels on the valence band's side.", "At a charge of +2, some of the holes are in a bond between the host's own O atoms. In HSE06 the lowest such bond that we found in the perfect crystal, calculated likewise, has its own level (+2/0) 0.48 eV above the valence-band top. The perfect crystal wasn't tried with several such bonds, which may attract each other, so a level at which a second one forms may still be the host's."], "on DD-RSH-CAM": ["Our DFT code then relaxed the perfect cell and seven of the defect's structures in DD-RSH-CAM, on the same lattice. The perfect cell's atoms moved by up to 0.02 Å, which gained 0.04 eV, and the defect's structures were given the same moves beforehand. The valence-band top and the gap of 6.84 eV are DD-RSH-CAM's by our DFT code for the crystal's own cell, whose atoms were relaxed likewise, but on a k-mesh and with its symmetry kept. That widened the gap by 0.09 eV. DD-RSH-CAM's share of exact exchange falls from 100% at short range to 22% at long range, which is the inverse of the crystal's electronic permittivity, and is half way between at 0.3 Å. Where a band edge is made of d levels whose shell isn't full, DD-RSH-CAM's gap can be far too wide: by 1 to 3 eV in the monoxides from MnO to NiO (Liu et al., 2020, J. Phys.: Condens. Matter 32, 015502). In our tests it is 0.7 eV too wide in TiO₂, whose shell is empty, and in LiCoO₂, whose cobalt has no moment, it is 6.5 eV where HSE06 gives 4.2.", "The study in r²SCAN has these doubts. The closed shell at a charge of 0 came out unstable beside a stable open one, from whose structure it may not have been started. So a lower form or spin of it may have been missed, and its energy and levels aren't settled. By this method a hole also traps itself in the perfect crystal, by 0.40 eV, so no more than the rest of its depth binds it to the defect. The hybrid started only from what was supplied, and from that study's structures, so a level beside a charge of 0 isn't settled here either.", "At each structure's end our DFT code searched for a lower electronic state, with the net spin free. The atoms were held in that search, so it can miss a state that is lower only once they have moved. For the states that count it found none more than 0.03 eV lower.", "Last, this hybrid relaxed the defect straight from each supplied structure. At +1 that gave the state that counts, whose gain on relaxing is from there.", "With r²SCAN, VASP also relaxed the states that are stable or nearly so in a larger supercell, of 144 atoms whose images lie 12.4 Å apart, and corrected them likewise. That changed their energies by +0.06 eV at +2, +0.06 eV at +1, +0.08 eV at 0, +0.01 eV at −1 and +0.04 eV at −2. DD-RSH-CAM wasn't run in that cell, and its energies at those charges are given the same changes. Any other charge takes the change of the nearest one that was repeated without a trapped carrier. Where its own hole is spread and not trapped, that state takes the change of the one without it.", "As the Fermi level rises through the gap, the defect's charge seems to go from +2 to +1, then −2. (+2/+1) lies 1.54 eV above the valence-band top and 5.31 eV below the conduction-band bottom. (+1/−2) isn't settled, and came out 2.14 eV above the valence-band top and 4.71 eV below the conduction-band bottom. It takes more than one electron at once (negative U), and there the charge 0 lies 0.58 eV higher and −1 lies 0.33 eV higher.", "Counting from the valence-band top, the study from r²SCAN's energies, in HSE06's gap of 5.7 eV, has (+2/+1) at 0.62 eV; (+1/−1) at 1.21 eV; (−1/−2) at 1.24 eV. That puts (+2/+1) 5.07 eV, (+1/−1) 4.47 eV and (−1/−2) 4.44 eV below HSE06's conduction-band bottom. That study's energy at a charge of −1 isn't plain r²SCAN's, whose self-interaction tends to spread a carrier. The trapped hole's energy is taken from its orbital, as calculated in the same structure without that carrier. Not all of that study's levels are settled.", "At a charge of −2, it has 3 O at 1.54 to 1.58 Å, where Hf had 7 O at 2.04 to 2.25 Å (of which 4 O are now 2.96 to 3.14 Å away), and lies 1.0 Å off the site. At a charge of +1, with one unpaired electron and 92% of the atoms' spin on two O, it has 3 O at 1.53 to 1.60 Å, where Hf had 7 O at 2.04 to 2.25 Å (of which 4 O are now 2.89 to 3.23 Å away), and lies 1.2 Å off the site, and one O atom has moved 1.0 Å off its site, and two O have formed a bond of 1.29 Å. At a charge of +2, it has 4 O at 1.55 to 1.80 Å, where Hf had 7 O at 2.04 to 2.25 Å (of which 3 O are now 2.61 to 3.19 Å away), and lies 1.1 Å off the site, and one O atom has moved 2.0 Å towards the defect's site, and two O have formed a bond of 1.40 Å.", "At a charge of 0 it can rearrange, but the best such structure that was found misses being stable by 0.58 eV where it comes nearest: it has 4 O at 1.59 to 1.82 Å, where Hf had 7 O at 2.04 to 2.25 Å (of which 3 O are now 2.38 to 3.09 Å away), and lies 0.8 Å off the site, and one O atom has moved 1.3 Å towards the defect's site, and two O have formed a bond of 1.44 Å.", "The defect's own relaxation in DD-RSH-CAM gained 0.19 eV at +2, 0.39 eV at +1, 0.09 eV at 0, 0.05 eV at −1 and 0.02 eV at −2. With self-interaction taken out, the study in r²SCAN traps a hole 1.24 eV from the valence-band top, at a charge of −1. Methods can differ by half an eV or more on such a carrier, even on one structure.", "The following capture's numbers are only for information, and aren't settled, since one of its two states isn't counted as stable. At a charge of −1 the defect can capture an electron from the conduction-band bottom, which frees 5.03 eV. The atoms then move, by 3.5 amu^½ Å in mass-weighted distance, and give 1.61 eV to phonons, so the emission peaks at 3.42 eV. Of that relaxation, 0.38 eV is the correction for the cell's size, mostly for the ions' polarisation beyond it. The motion and its forces are only those within the cell. By the forces that set off that motion, the phonons' mean energy is 59 meV, and so the Huang–Rhys factor is 27. That makes the band 0.73 eV wide at half its height in the cold, and 0.80 eV at 300 K. The two states' parabolas cross 1.8 eV up, which is the classical barrier to capture without light. Any error in DD-RSH-CAM's gap passes into these energies. This capture is at the level (−1/−2), 1.81 eV above the valence-band top and 5.03 eV below the conduction-band bottom. That isn't among the levels above, since the state at a charge of −1 misses being stable by 0.33 eV where it comes nearest. In that state, with one unpaired electron and 73% of the atoms' spin on one O, it has 3 O at 1.52 to 1.57 Å, where Hf had 7 O at 2.04 to 2.25 Å (of which 4 O are now 2.95 to 3.20 Å away), and lies 1.1 Å off the site.", "The search can miss holes that are trapped on separate anions, and the hybrid was given a further start for them only where its notes say so, on one choice of atoms. So a state with several holes may lie lower than any here, by some tenths of an eV or more, which would move or add levels on the valence band's side.", "At a charge of +2, some of the holes are in a bond between the host's own O atoms. In DD-RSH-CAM the lowest such bond that we found in the perfect crystal, calculated likewise, has its own level (+2/0) 1.22 eV above the valence-band top. The perfect crystal wasn't tried with several such bonds, which may attract each other, so a level at which a second one forms may still be the host's."]}, "run_times": ["HSE06 single point, with a search for lower states, in our DFT code (72 atoms): 380 s on 8 vCPUs (AMD EPYC).", "HSE06 relaxation, with a search for lower states, in our DFT code, 2 runs (72 atoms): 234 to 763 s each on 8 vCPUs (AMD EPYC).", "HSE06 band edges of the host in our DFT code (12 atoms): 18 s on 16 vCPUs (AMD EPYC).", "HSE06 relaxation of the host's own cell in our DFT code (12 atoms): 77 s on 8 vCPUs (AMD EPYC).", "HSE06 band edges of the host in our DFT code (12 atoms): 34 s on 8 vCPUs (AMD EPYC).", "HSE06 relaxation, with a search for lower states, in our DFT code, 5 runs (72 atoms): 21 to 34 s each on one H200.", "DD-RSH-CAM single point, with a search for lower states, in our DFT code (72 atoms): 658 s on 8 vCPUs (AMD EPYC).", "DD-RSH-CAM relaxation, with a search for lower states, in our DFT code, 2 runs (72 atoms): 457 to 1,212 s each on 8 vCPUs (AMD EPYC).", "DD-RSH-CAM band edges of the host in our DFT code (12 atoms): 44 s on 16 vCPUs (AMD EPYC).", "DD-RSH-CAM relaxation of the host's own cell in our DFT code (12 atoms): 110 s on 8 vCPUs (AMD EPYC).", "DD-RSH-CAM band edges of the host in our DFT code (12 atoms): 155 s on 8 vCPUs (Intel Xeon).", "DD-RSH-CAM relaxation, with a search for lower states, in our DFT code, 4 runs (72 atoms): 31 to 57 s each on one H200.", "DD-RSH-CAM relaxation, with a search for lower states, in our DFT code, 2 runs (72 atoms): 51 to 54 s each on one H100.", "HSE06 relaxation, with a search for lower states, in our DFT code (72 atoms): 41 s on one H100.", "HSE06 single point, with a search for lower states, in our DFT code (72 atoms): 11 s on one H100.", "DD-RSH-CAM single point, with a search for lower states, in our DFT code (72 atoms): 15 s on one H100.", "HSE06 single point of a reference in our DFT code, 2 runs (2 atoms): 10 to 61 s each on 8 vCPUs (AMD EPYC).", "r²SCAN single point, with a search for lower states, in our DFT code, 5 runs (72 atoms): 49 to 175 s each on 8 vCPUs (AMD EPYC, AMD EPYC 9755).", "r²SCAN single point of a reference in our DFT code, 2 runs (2 atoms): 3 to 7 s each on 8 vCPUs (AMD EPYC).", "G₀W₀ of the host in our DFT code (12 atoms): 7 s on 32 vCPUs (AMD EPYC).", "G₀W₀ of a doped supercell in our DFT code (72 atoms): 89 s on 16 vCPUs (AMD EPYC)."]}